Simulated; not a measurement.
{"formula": "Co2B", "space_group": "I4/mcm", "property": "relaxed structure and ground state", "method": {"name": "r²SCAN+D4", "program": "dft", "in_general": "The crystal is relaxed with density functional theory in a plane-wave PAW code, using r²SCAN+D4, with spin. That is r²SCAN, a meta-GGA functional, with the D4 correction for dispersion forces. DFT starts from a learned potential's guess (PET-MAD or PET-OMat) where that lies near the starting structure, and from the starting structure too where the guess goes far. A few collinear magnetic orders are tried wherever a moment survives, and the relaxation keeps the starting symmetry unless such an order lowers it. All this is at 0 K, for perfectly ordered crystals, without zero-point energy, spin–orbit coupling or a Hubbard U. D4 adds an attraction between pairs of atoms, whose strength goes by their elements, their numbers of neighbours and their estimated charges, and a term for triples. For many elements the pairs' strength can change abruptly with the number of neighbours, which put steps of up to 40 meV per atom in the energies of their measured crystals as we scaled the cells. Such steps turned up with Be, Na, Mg, K, Ca, Cr, Mn, Fe, Co, Ni, Rb, Sr, Tc, Ru, Pd, In, Sn, Cs, Ba, Eu, Re, Os, Tl and Pb, though seldom with some of them. Smaller ones, of up to about 7 meV per atom, also turned up with some of the other elements, most often Mo and W.", "caveats": ["In our tests, without D4, r²SCAN made most magnetic metals' net moments too large, a few by over half. A weak moment can be several times too large, and even a large one may not be real.", "r²SCAN puts the magnetic metals Cr, Fe and Co too low in energy beside many of their compounds, so one that has been made can seem unstable, most of all where that element is among its competing phases. In our tests, the formation energies of CoSb, Co₂P, Zr₂Co, HfCo₂, FeGe, FeSi and Cr₃Si lay about 0.1 to 0.2 eV per atom above measured ones, but those of Pt's alloys with Cr or Fe (CrPt₃, FePt, FePt₃ and Fe₃Pt) lay about as far below."]}, "notes": ["r²SCAN puts the magnetic metals Cr, Fe and Co too low in energy beside many of their compounds, so one that has been made can seem unstable, most of all where that element is among its competing phases. In our tests, the formation energies of CoSb, Co₂P, Zr₂Co, HfCo₂, FeGe, FeSi and Cr₃Si lay about 0.1 to 0.2 eV per atom above measured ones, but those of Pt's alloys with Cr or Fe (CrPt₃, FePt, FePt₃ and Fe₃Pt) lay about as far below.", "In our tests, without D4, r²SCAN made most magnetic metals' net moments too large, a few by over half. A weak moment can be several times too large, and even a large one may not be real.", "The dispersion term of r²SCAN+D4 can change abruptly with an atom's number of neighbours. As we scaled measured crystals' cells, this put steps of up to 9 meV per atom in the energies of some with Co. We didn't check this crystal or its elements' references for such a step. One could make its cell and energy wrong."], "structure": {"cell": {"a": 4.907, "c": 4.246}, "sites": [["Co", "8h", 0.1687, 0.6687, 0], ["B", "4a", 0, 0, 0.25]], "relaxed_in": "r²SCAN+D4", "starting_structure": "a measured one from the Crystallography Open Database", "before_relaxation": {"space_group": "I4/mcm", "cell": {"a": 5.016, "c": 4.22}, "sites": [["Co", "8h", 0.1663, 0.6663, 0], ["B", "4a", 0, 0, 0.25]]}}, "values": {"volume_Å3_per_atom": 8.52, "density_g_per_cm3": 8.36, "formation_energy_eV_per_atom": -0.208, "band_gap_eV": 0.0, "magnetic_order": "ferromagnetic", "net_spin_moment_μB_per_formula_unit": 2.65, "largest_atomic_spin_moment_μB": 1.42}, "measured": ["Measured at an unlisted temperature: a = 5.016 Å and c = 4.220 Å (Anisotropy in single-crystal refractory compounds, Proceedings of an international symposium 1, 3, 1968; COD 1511063). The relaxed volume is 3.7% smaller. In the measured cell, the relaxed fractional coordinates put every atom within 0.02 Å of its measured place."], "notes_on_the_results": {"notes": ["Relaxed Co₂B: space group I4/mcm, 6 atoms in the primitive cell, 8.52 Å³ per atom, 8.36 g/cm³", "Neighbours: Co has 4 B at 2.11 Å and 11 Co at 2.34 to 2.69 Å. B has 8 Co at 2.11 Å and 2 B at 2.12 Å.", "Formation energy: −0.208 eV per atom, from ferromagnetic fcc Co (space group Fm-3m; r²SCAN+D4 puts this form 26 meV per atom lower than hcp Co) and α-rhombohedral B (space group R-3m).", "Magnetism: ferromagnetic, with a net moment of 2.65 μB per formula unit (μ₀M = 1.210 T). The moments within atomic spheres, whose radii are about 0.4 of each atom's shortest bond and so grow with it, are Co 1.42, B −0.07 μB.", "This is the lowest state found from ten collinear starts. On the structure relaxed from parallel spins, rougher runs with fewer k-points give the states these energies in meV per Co, by the share of Co–Co pairs that are opposed: parallel, 0; none at 2.34 Å, half at 2.40 Å, half at 2.58 Å and none at 2.69 Å, +70; none at 2.34 Å, half at 2.40 Å, none at 2.58 Å and half at 2.69 Å, +80; none at 2.34 Å, half at 2.40 Å, half at 2.58 Å and all at 2.69 Å (0.9 to 1.3 μB on Co), +99; all at 2.34 Å, none at 2.40 Å, half at 2.58 Å and half at 2.69 Å, +136. With each relaxed and with the full k-points, the best other state lies 47 meV per Co higher. The list leaves out further states, from +133 up.", "Band gap (r²SCAN+D4): none, so it is a metal. The density of states at the Fermi level, averaged over about 0.1 eV, is 0.41 per eV per atom. Its spin polarisation is 46%, in favour of the minority spin."]}, "run_times": {"this_calculation": ["r²SCAN+D4 single point, 12 runs: from 8 s (6 atoms, 192 k-points, spin-polarised) to 28 s (12 atoms, 360 k-points, spin-polarised, light settings) on 4 vCPUs (Intel Xeon), summing to 3.5 min.", "r²SCAN+D4 single point, 2 runs (spin-polarised): 7 s (24 atoms, 192 k-points, light settings) and 8 s (12 atoms, 864 k-points) on 16 vCPUs (AMD EPYC).", "r²SCAN+D4 relaxation (6 atoms, 9×9×9 k-mesh, spin-polarised, 7 steps): 20 s on 4 vCPUs (Intel Xeon).", "r²SCAN+D4 relaxation, 3 runs (spin-polarised): from 10 s (6 atoms, 12×12×12 k-mesh, 7 steps) to 18 s (24 atoms, 192 k-points, 7 steps) on 16 vCPUs (AMD EPYC), summing to 39 s.", "r²SCAN+D4 single point (6 atoms, 9×9×9 k-mesh, spin-polarised, light settings): 3.6 min on 4 vCPUs (Intel Xeon).", "r²SCAN+D4 relaxation (12 atoms, 360 k-points, spin-polarised, 10 steps): 67 s on 16 vCPUs (AMD EPYC).", "r²SCAN+D4 single point with band energies (6 atoms, 12×12×12 k-mesh, bands at 349 k-points, spin-polarised): 7 s on 16 vCPUs (AMD EPYC).", "Together these used 64 vCPU-minutes."]}}